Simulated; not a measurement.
{"formula": "Sr2Pd4GeBi3", "space_group": "P-4m2", "property": "optical response and colour of a metal", "method": {"name": "r²SCAN", "program": "dft", "known_error": "In our tests on 21 metals, its reflectance near 633 nm missed the measured one by 4 percentage points in the median, but by 19 to 28 in copper, TiN and AuAl₂, and in an earlier test by 38 in VN."}, "notes": ["The spectrum is that of independent particles, without local fields or spin–orbit coupling. The free electrons' damping isn't calculated, but taken as 0.1 eV. The transitions between bands are smeared by 0.1 eV, and their lifetimes, which would smooth peaks and dips, are left out.", "A reflectance is a flat surface's at normal incidence, and the colour is that of its mirror reflection in daylight. They and ε are means over polarisations. The film is free-standing and has that mean ε, and the sunlight is AM1.5G. The sphere is far smaller than the wavelength, and a value for a range is a mean over photon energy. The dip is the lowest clear local minimum from 390 to 750 nm, and its place is only rough.", "The lowest plasmon is taken as the first energy at which ε₁ rises through zero with an ε₂ under 2, or under 5 if that zero is sharp. The strongest peak of energy loss can lie far higher. Over 8 eV ε₁ often grazes zero, so the plasmon can be many eV wide, and another zero could have counted. Its energy hasn't been tested against measurement."], "values": {"unscreened_plasma_energy_of_free_electrons_eV": 4.33, "least_unscreened_plasma_energy_over_polarisations_eV": 2.76, "polarisation_of_plasmon_and_onset": "across c", "lowest_plasmon_eV": 11.04, "interband_onset_eV": null, "reflectance_percent": {"450 nm": 30, "550 nm": 48, "633 nm": 65, "650 nm": 66}, "permittivity_at_633_nm": {"ε1": -7.8, "ε2": 7.5}, "dip_in_reflectance": {"wavelength_nm": 470, "reflectance_percent": 29}, "interband_ε2": {"0.5 eV": 75, "0.75 eV": 45, "1 eV": 24, "1.25 eV": 20, "1.5 eV": 15, "2 eV": 6.7, "3 eV": 7.3, "5 eV": 6.8}, "plasmonic_quality_−ε1/ε2_at_633_nm": 1.0, "colour_CIELAB": {"L*": 75, "a*": 11, "b*": 23, "C*": 26}, "sunlight_absorbed_by_an_opaque_piece_percent": 39, "daylight_through_a_10_nm_film_percent": 56, "width_of_hyperbolic_range_eV": 0.0, "absorption_of_a_small_sphere_in_water_um2_per_um3": {"400 to 700 nm": 30, "700 to 1350 nm": 5.9}, "mean_interband_ε2_from_800_to_2500_nm": 33}, "structure": {"cell": {"a": 4.726, "c": 10.817}, "sites": [["Sr", "2g", 0, 0.5, 0.2494], ["Pd", "1a", 0, 0, 0], ["Pd", "1b", 0.5, 0.5, 0], ["Pd", "2g", 0, 0.5, 0.6173], ["Ge", "1c", 0.5, 0.5, 0.5], ["Bi", "1d", 0, 0, 0.5], ["Bi", "2g", 0, 0.5, 0.8693]], "relaxed_in": "r²SCAN", "starting_structure": "a calculated one from the Alexandria database"}, "ground_state": {"method": "r²SCAN", "program": "dft", "energy_above_hull_meV_per_atom": 68, "magnetic_order": "none"}, "notes_on_the_results": {"notes": ["The free electrons' plasma energy is 4.33 eV (4.9 across c and 2.8 along c). The plasmon is given for light polarised across c, where the crystal conducts best. That polarisation's ε₁ first rises through zero at 2.39 eV, but with an ε₂ of 4.8 that is too damped to count as a plasmon. With such a loss a zero counts only if its width is under a fifth of its energy, and this one's width is 0.63 eV. The lowest zero that is sharp, or has little loss, is the plasmon at 11.04 eV.", "Up to 8 eV, the mean ε₂ of the transitions between bands has local peaks of 8.1 at 3.5 eV and 6.2 at 6.9 eV. For light polarised across c, the ε₂ of the transitions between bands is already over 1 at 0.3 eV, the lowest energy that is looked at, so no onset is given. A clear window, in which it stays under 1 just above the plasmon, is looked for only where the plasmon lies under 5 eV.", "At 633 nm, depending on the polarisation, it reflects 63% across c and 69% along c, a contrast of 6 points.", "Between 0.5 and 5 eV, a small sphere of it in water absorbs with its most prominent peak at 2.30 eV, where its cross-section for each volume is 46 μm² per μm³ and ε is −4.2 + 4.5i for the polarisation that absorbs most. By 5 eV that cross-section has risen further, to 66. The sphere's plasmon needs ε₁ near −3.5 and a small ε₂.", "From 4.58 eV to 5.01 eV, ε₁ is negative for one polarisation and positive for another, and that is the widest of several such stretches. But to count as hyperbolic it has to be larger in size than ε₂ in both, and no such range is 0.05 eV wide. Within that stretch it comes nearest at 4.79 eV, where ε is −0.72 + 7.2i across c and 0.76 + 7.9i along c."]}, "run_times": {"this_property": ["r²SCAN single point with independent-particle optics (10 atoms, 256 k-points, 128-point k-mesh for the optics, 176 bands, k·p interpolation between the k-points): 2.5 min on 4 vCPUs (AMD EPYC)."]}}